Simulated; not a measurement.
{"formula": "Sr3Co2NbO9", "space_group": "C2", "property": "band gap", "method": {"name": "HSE06, without phonons or spin–orbit coupling", "program": "dft", "known_error": "In our tests on 44 magnetic insulators of 3d metals, HSE06 missed the measured gap, mostly an edge of absorption, by 0.7 eV on average, and was usually too wide."}, "notes": ["Whether the gap is direct is judged in the zone of the magnetic cell, which is twice as large as the crystal's primitive cell and folds its bands.", "HSE06 can hold up moments and open a false gap in a compound that is really a metal, as many with one d electron or a mixed valence are.", "The remaining notes are on the crystal's structure and ground state.", "r²SCAN+U can choose the wrong magnetic order, or give one to a crystal that really has none.", "With a U, an order of the d orbitals can distort a crystal far more than it really does."], "values": {"band_gap_eV": 1.23, "gap_type": "direct", "least_direct_gap_eV": 1.23, "sizes_of_the_largest_moments_within_atomic_spheres_μB": {"Co": 2.73, "O": 0.22}}, "structure": {"cell": {"a": 9.607, "b": 5.559, "c": 6.803, "beta": 90.53}, "sites": [["Sr", "2a", 0, 0, 0], ["Sr", "4c", 0.1655, 0.5006, 0.3239], ["Co", "4c", 0.1667, 0.5024, 0.8389], ["Nb", "2b", 0, 0.0051, 0.5], ["O", "2a", 0, 0.4845, 0], ["O", "4c", 0.0824, 0.7708, 0.6727], ["O", "4c", 0.0851, 0.273, 0.6656], ["O", "4c", 0.1669, 0.0114, 0.3352], ["O", "4c", 0.25, 0.2051, 0.9941]], "relaxed_in": "r²SCAN+U (U = 2.3 eV on Co)", "starting_structure": "a calculated one from the Alexandria database"}, "ground_state": {"method": "r²SCAN+U", "program": "dft", "energy_above_hull_meV_per_atom": 36, "band_gap_eV": 0.44, "magnetic_order": "antiferromagnetic"}, "notes_on_the_results": {"notes": ["The remaining notes are on the crystal's structure and ground state.", "The crystal's relaxation began in space group P-3m1 with 15 atoms in the primitive cell, and didn't keep that symmetry."]}, "run_times": {"this_property": ["HSE06 single point with band energies (30 atoms, 18 k-points, bands at 9 k-points, spin-polarised): 86 s on 16 vCPUs (AMD EPYC)."]}}